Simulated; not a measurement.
{"material": "ScAs on SiGe(001)", "family": "metallic compounds on silicon and germanium", "design": {"semiconductor": "SiGe", "face": "(001)", "contact": "ScAs"}, "name": "ScAs on SiGe(001)", "semiconductor": "SiGe", "semiconductor_face": "(001)", "contact": "ScAs", "contact_structure": "rock salt", "contact_space_group": "Fm-3m", "spin": "none, so any magnetic order is left out", "terminating_element": null, "segregated_element": null, "method": "Periodic cells of alternating semiconductor and contact, each with two interfaces and its own orientation of the contact, which takes the strain. The learned potential PET-MAD chose each cell's endings and arrangement. Our DFT code then relaxed all but the semiconductor's middle in r²SCAN (PAW, 480 eV). A barrier joins r²SCAN's Fermi level to the bulk's HSE06 band edges through the electrostatic potential in that middle, with spin–orbit coupling in the valence edge. It and the interface energy are means of the cell's two interfaces. The interface energy is against the bulk semiconductor and the strained contact, whose strain energy is the learned potential's, at the chemical potentials given, which are in the middle of any range that is left free, and against the pure element for any added atoms. That with no reservoir has each cell at the potentials that favour it least, of those that the two crystals allow. A relaxation has settled once its forces are under 0.12 eV/Å and the next step promises under 0.03 eV, or once they are under 0.35 eV/Å and two steps have gained under 0.03 eV.", "check_against_measurements": {"summary": "This method failed its comparison with measurements on such contacts. Against published barriers of 12 compound contacts on Si and Ge, half of them sputtered nitrides and most with one reading, it was 0.30 eV off (root mean square). The difference between two contacts was 0.36 eV off, which is worse than the 0.26 eV of predicting none, and had the right sign in only 7 of 18 pairs that differ by 0.2 eV or more. Three of the nitrides, including the worst miss, had an amorphous layer at the interface, which the calculation lacks, but it fails without them too. SiGe and interface energies are unchecked. So these values are this method's, and aren't known to be a real contact's.", "properties": {}}, "notes": ["arsenic's chemical potential is against its layers as r²SCAN relaxed them, which lie much further apart than in grey arsenic", "every interface is clean and at 0 K; the search lets the outer 3 to 4 Å of each crystal mix, which for a reactive metal can take up most or all of the contact, as that may be only 11 Å thick", "the search is short and can miss the lowest arrangement, and the barriers have no image lowering or band bending", "the k-mesh is shifted to leave out the zone's centre, so states at a band's very edge aren't sampled; a negative barrier means that the Fermi level lies in the band, and its size is rough", "VASP supplied the band edges' small steps from the k-mesh to the true extrema, and the spin–orbit shift", "SiGe is an ordered crystal, which stands for the alloy with equal parts"], "caution": "Some of these results are doubtful; see the notes after them.", "electron_barrier_eV": 0.66, "hole_barrier_eV": 0.37, "hse06_band_gap_eV": 1.03, "interface_energy_J_per_m2": 1.09, "interface_energy_with_no_reservoir_J_per_m2": 1.66, "values_are": "means over the cells", "cells_without_a_result": 0, "barrier_standard_error_eV": 0.11, "barrier_standard_error_is": "from these cells' scatter", "chemical_potentials_against_the_elements_eV": {"Si": 0.01, "Ge": 0.01, "Sc": -1.61, "As": -1.61}, "cells": [{"contact_face": "(100)", "contact_strains_percent": [1.3, 1.3], "area_angstrom2": 61.5, "formula": "As22Ge32Sc27Si33", "electron_barrier_eV": 0.54, "hole_barrier_eV": 0.5, "interface_energy_J_per_m2": 0.97, "rough_electron_barriers_at_the_semiconductors_upper_and_lower_faces_from_the_field_in_its_middle_eV": [0.62, 0.46], "depth_of_the_deepest_atom_whose_bonding_differs_from_the_bulks_angstrom": 4.2, "k_mesh": [4, 4, 1], "largest_force_eV_per_angstrom": 0.047, "relaxation_settled": true, "thickest_mixed_layer_angstrom": 2.3, "contact_atoms": 49, "contact_atoms_over_3.6_angstrom_from_the_semiconductors": 34, "structure_from_the_learned_potential": {"lattice_angstrom": [[7.841, 0.0, 0.0], [0.0, 7.841, 0.0], [-3.829, -3.844, 38.925]], "species": ["As", "As", "As", "As", "Sc", "Sc", "Sc", "Sc", "As", "As", "Sc", "Sc", "Sc", "Sc", "Si", "Si", "Si", "Si", "Sc", "Sc", "Ge", "Ge", "Ge", "Ge", "Si", "Si", "Si", "Si", "Ge", "Ge", "Ge", "Ge", "Si", "Si", "Si", "Si", "Ge", "Ge", "Ge", "Ge", "Si", "Si", "Si", "Si", "Ge", "Ge", "Ge", "Ge", "Si", "Si", "Si", "Si", "Ge", "Ge", "Ge", "Ge", "Si", "Si", "Si", "Si", "Ge", "Ge", "Ge", "Ge", "Si", "Si", "Si", "Si", "Ge", "Ge", "Ge", "Ge", "Si", "Si", "Si", "Si", "Ge", "Ge", "Ge", "Ge", "Sc", "Si", "As", "As", "As", "Sc", "Sc", "As", "Sc", "Sc", "Sc", "Sc", "Sc", "As", "As", "Sc", "As", "As", "Sc", "As", "Sc", "As", "Sc", "As", "Sc", "As", "Sc", "As", "Sc", "As", "Sc", "As", "Sc", "As"], "cartesian_positions_angstrom": [[7.76, 1.91, -16.083], [3.831, 1.883, -16.081], [3.839, 5.83, -16.083], [7.752, 5.803, -16.084], [5.808, 7.78, -16.108], [1.886, 3.86, -16.113], [1.854, 7.772, -16.039], [5.775, 3.852, -16.044], [1.884, 3.89, -13.436], [5.804, 7.81, -13.433], [0.002, 1.856, -13.383], [3.923, 5.777, -13.382], [3.872, 1.952, -13.384], [7.792, 5.872, -13.385], [1.963, 7.754, -13.183], [5.884, 3.834, -13.184], [0.903, 7.642, -11.125], [4.824, 3.721, -11.126], [1.994, 3.859, -10.843], [5.915, 7.779, -10.84], [3.707, 1.549, -10.553], [7.629, 5.47, -10.552], [7.818, 2.029, -10.514], [3.897, 5.949, -10.514], [5.764, 2.204, -9.218], [1.844, 6.123, -9.216], [1.892, 1.903, -8.952], [5.813, 5.823, -8.952], [5.902, 0.105, -7.71], [1.981, 4.025, -7.709], [5.875, 3.912, -7.542], [1.955, 7.833, -7.542], [3.879, 3.924, -6.239], [3.972, -0.001, -6.26], [0.051, 3.92, -6.26], [-0.041, 0.003, -6.239], [3.921, 5.881, -4.852], [3.921, 1.96, -4.852], [0.0, 5.881, -4.852], [0.0, 1.96, -4.852], [5.881, 1.96, -3.465], [5.881, 5.881, -3.465], [1.96, 1.96, -3.465], [1.96, 5.881, -3.465], [5.881, 3.921, -2.079], [5.881, 0.0, -2.079], [1.96, 3.921, -2.079], [1.96, 0.0, -2.079], [0.0, 0.0, -0.693], [0.0, 3.921, -0.693], [3.921, 0.0, -0.693], [3.921, 3.921, -0.693], [0.0, 1.96, 0.693], [0.0, 5.881, 0.693], [3.921, 1.96, 0.693], [3.921, 5.881, 0.693], [1.96, 5.881, 2.079], [1.96, 1.96, 2.079], [5.881, 5.881, 2.079], [5.881, 1.96, 2.079], [1.96, 0.0, 3.465], [1.96, 3.921, 3.465], [5.881, 0.0, 3.465], [5.881, 3.921, 3.465], [3.921, 3.921, 4.852], [3.921, 0.0, 4.852], [7.841, 3.921, 4.852], [7.841, 0.0, 4.852], [3.92, 5.857, 6.151], [3.922, 1.995, 6.246], [7.841, 5.902, 6.257], [7.842, 1.924, 6.303], [5.776, 5.892, 7.62], [2.063, 5.895, 7.622], [5.845, 1.897, 7.697], [1.998, 1.902, 7.696], [6.078, 3.893, 9.05], [1.763, 3.894, 9.054], [5.304, 7.813, 9.1], [2.531, 7.82, 9.101], [7.836, 6.06, 9.402], [3.922, 4.007, 10.167], [3.923, 2.068, 11.778], [3.925, 5.816, 11.832], [0.004, 1.933, 11.883], [1.97, 0.064, 11.91], [5.88, 0.067, 11.908], [0.003, 5.961, 11.992], [6.03, 3.911, 12.047], [1.815, 3.91, 12.043], [3.925, 5.85, 14.641], [3.925, 2.023, 14.644], [0.005, 1.945, 14.654], [2.007, 0.018, 14.619], [5.842, 0.019, 14.613], [0.004, 5.931, 14.708], [1.943, 3.937, 14.694], [5.905, 3.937, 14.7], [1.966, 3.935, 17.404], [0.005, 5.906, 17.398], [1.974, 0.018, 17.388], [0.005, 1.968, 17.382], [5.886, 3.935, 17.419], [3.926, 5.897, 17.376], [5.878, 0.018, 17.373], [3.925, 1.976, 17.374], [0.009, 1.971, 20.115], [5.886, 3.934, 20.146], [0.007, 5.899, 20.124], [5.886, 0.016, 20.097], [3.927, 1.974, 20.116], [1.966, 3.936, 20.108], [3.929, 5.897, 20.114], [1.967, 0.014, 20.134]]}, "structure_relaxed_in_r2scan": {"lattice_angstrom": [[7.841, 0.0, 0.0], [0.0, 7.841, 0.0], [-3.834, -3.85, 38.924]], "species": ["As", "As", "As", "As", "Sc", "Sc", "Sc", "Sc", "As", "As", "Sc", "Sc", "Sc", "Sc", "Si", "Si", "Si", "Si", "Sc", "Sc", "Ge", "Ge", "Ge", "Ge", "Si", "Si", "Si", "Si", "Ge", "Ge", "Ge", "Ge", "Si", "Si", "Si", "Si", "Ge", "Ge", "Ge", "Ge", "Si", "Si", "Si", "Si", "Ge", "Ge", "Ge", "Ge", "Si", "Si", "Si", "Si", "Ge", "Ge", "Ge", "Ge", "Si", "Si", "Si", "Si", "Ge", "Ge", "Ge", "Ge", "Si", "Si", "Si", "Si", "Ge", "Ge", "Ge", "Ge", "Si", "Si", "Si", "Si", "Ge", "Ge", "Ge", "Ge", "Sc", "Si", "As", "As", "As", "Sc", "Sc", "As", "Sc", "Sc", "Sc", "Sc", "Sc", "As", "As", "Sc", "As", "As", "Sc", "As", "Sc", "As", "Sc", "As", "Sc", "As", "Sc", "As", "Sc", "As", "Sc", "As", "Sc", "As"], "cartesian_positions_angstrom": [[7.771, 1.915, -16.09], [3.838, 1.893, -16.083], [3.85, 5.834, -16.089], [7.758, 5.812, -16.087], [5.808, 7.787, -16.123], [1.886, 3.867, -16.128], [1.872, 7.78, -16.07], [5.793, 3.86, -16.077], [1.902, 3.886, -13.427], [5.822, 7.806, -13.424], [0.0, 1.869, -13.423], [3.921, 5.789, -13.423], [3.906, 1.959, -13.409], [7.826, 5.879, -13.411], [1.983, 7.776, -13.187], [5.904, 3.856, -13.188], [0.925, 7.633, -11.106], [4.847, 3.713, -11.107], [1.995, 3.854, -10.843], [5.916, 7.774, -10.84], [3.685, 1.518, -10.583], [7.606, 5.438, -10.583], [7.829, 2.023, -10.532], [3.908, 5.943, -10.532], [5.761, 2.24, -9.255], [1.84, 6.158, -9.253], [1.892, 1.883, -8.94], [5.813, 5.803, -8.939], [5.891, 0.107, -7.724], [1.971, 4.028, -7.724], [5.87, 3.898, -7.534], [1.95, 7.818, -7.534], [3.872, 3.923, -6.236], [3.972, -0.002, -6.256], [0.051, 3.918, -6.256], [-0.049, 0.003, -6.236], [3.921, 5.881, -4.852], [3.921, 1.96, -4.852], [0.0, 5.881, -4.852], [0.0, 1.96, -4.852], [5.881, 1.96, -3.465], [5.881, 5.881, -3.465], [1.96, 1.96, -3.465], [1.96, 5.881, -3.465], [5.881, 3.921, -2.079], [5.881, 0.0, -2.079], [1.96, 3.921, -2.079], [1.96, 0.0, -2.079], [0.0, 0.0, -0.693], [0.0, 3.921, -0.693], [3.921, 0.0, -0.693], [3.921, 3.921, -0.693], [0.0, 1.96, 0.693], [0.0, 5.881, 0.693], [3.921, 1.96, 0.693], [3.921, 5.881, 0.693], [1.96, 5.881, 2.079], [1.96, 1.96, 2.079], [5.881, 5.881, 2.079], [5.881, 1.96, 2.079], [1.96, 0.0, 3.465], [1.96, 3.921, 3.465], [5.881, 0.0, 3.465], [5.881, 3.921, 3.465], [3.921, 3.921, 4.852], [3.921, 0.0, 4.852], [7.841, 3.921, 4.852], [7.841, 0.0, 4.852], [3.921, 5.865, 6.151], [3.921, 1.992, 6.248], [7.842, 5.898, 6.26], [7.843, 1.929, 6.301], [5.772, 5.885, 7.614], [2.071, 5.886, 7.614], [5.841, 1.908, 7.693], [2.003, 1.908, 7.694], [6.085, 3.899, 9.062], [1.761, 3.9, 9.063], [5.287, 7.813, 9.107], [2.556, 7.814, 9.108], [7.842, 6.018, 9.438], [3.924, 4.039, 10.133], [3.924, 2.072, 11.769], [3.923, 5.832, 11.807], [0.003, 1.962, 11.846], [1.947, 0.08, 11.946], [5.9, 0.08, 11.942], [0.002, 5.964, 12.002], [6.011, 3.921, 12.075], [1.834, 3.92, 12.07], [3.925, 5.868, 14.674], [3.924, 2.015, 14.673], [0.005, 1.955, 14.676], [2.002, 0.02, 14.627], [5.847, 0.021, 14.621], [0.004, 5.924, 14.733], [1.942, 3.942, 14.697], [5.908, 3.941, 14.704], [1.965, 3.938, 17.415], [0.005, 5.905, 17.402], [1.972, 0.02, 17.405], [0.006, 1.972, 17.377], [5.888, 3.938, 17.428], [3.927, 5.899, 17.376], [5.88, 0.019, 17.392], [3.926, 1.978, 17.373], [0.008, 1.971, 20.11], [5.887, 3.934, 20.142], [0.007, 5.904, 20.124], [5.885, 0.019, 20.094], [3.928, 1.981, 20.112], [1.965, 3.938, 20.107], [3.928, 5.893, 20.109], [1.967, 0.014, 20.13]]}}, {"contact_face": "(100)", "contact_strains_percent": [1.3, 1.3], "area_angstrom2": 76.9, "formula": "As30Ge45Sc30Si40", "electron_barrier_eV": 0.88, "hole_barrier_eV": 0.16, "interface_energy_J_per_m2": 1.16, "k_mesh": [4, 4, 1], "largest_force_eV_per_angstrom": 0.025, "relaxation_settled": true, "thickest_mixed_layer_angstrom": 0.0, "contact_atoms": 60, "contact_atoms_over_3.6_angstrom_from_the_semiconductors": 44, "structure_from_the_learned_potential": {"lattice_angstrom": [[3.921, 7.841, 0.0], [-7.841, 3.921, 0.0], [0.054, -1.994, 40.736]], "species": ["As", "As", "As", "As", "As", "Sc", "Sc", "Sc", "Sc", "Sc", "Sc", "Sc", "Sc", "Sc", "As", "Sc", "As", "As", "As", "As", "Ge", "Ge", "Ge", "Ge", "Ge", "Si", "Si", "Si", "Si", "Si", "Ge", "Ge", "Ge", "Ge", "Ge", "Si", "Si", "Si", "Si", "Si", "Ge", "Ge", "Ge", "Ge", "Ge", "Si", "Si", "Si", "Si", "Si", "Ge", "Ge", "Ge", "Ge", "Ge", "Si", "Si", "Si", "Si", "Si", "Ge", "Ge", "Ge", "Ge", "Ge", "Si", "Si", "Si", "Si", "Si", "Ge", "Ge", "Ge", "Ge", "Ge", "Si", "Si", "Si", "Si", "Si", "Ge", "Ge", "Ge", "Ge", "Ge", "Si", "Si", "Si", "Si", "Si", "Ge", "Ge", "Ge", "Ge", "Ge", "Si", "Si", "Si", "Si", "Si", "Ge", "Ge", "Ge", "Ge", "Ge", "As", "As", "As", "As", "Sc", "As", "Sc", "Sc", "Sc", "Sc", "Sc", "Sc", "Sc", "Sc", "Sc", "As", "As", "As", "As", "As", "Sc", "As", "Sc", "As", "Sc", "As", "Sc", "As", "Sc", "As", "Sc", "As", "Sc", "As", "Sc", "As", "Sc", "As", "Sc", "As"], "cartesian_positions_angstrom": [[-1.78, 9.276, -15.605], [-0.239, 0.618, -15.584], [-2.544, 3.763, -15.595], [0.6, 6.101, -15.579], [-4.928, 6.919, -15.581], [-2.166, 6.532, -15.614], [-4.513, 9.627, -15.602], [0.943, 8.866, -15.597], [-5.308, 4.177, -15.575], [0.186, 3.342, -15.549], [-2.571, 3.873, -12.971], [-0.139, 0.627, -12.926], [-1.758, 9.322, -12.949], [0.525, 6.136, -12.913], [-2.13, 6.59, -12.922], [-4.848, 6.864, -12.885], [-5.273, 4.15, -12.826], [0.957, 8.976, -12.716], [-4.5, 9.683, -12.652], [0.174, 3.385, -12.577], [0.038, 1.72, -10.482], [-3.965, 6.408, -10.336], [0.133, 8.835, -10.318], [-4.028, 9.009, -10.288], [0.023, 6.286, -10.278], [-1.927, 9.696, -9.235], [-1.909, 1.922, -9.079], [-5.929, 5.959, -9.017], [-1.987, 5.973, -9.016], [1.948, 5.854, -8.926], [-5.866, 3.883, -7.784], [-2.023, 3.928, -7.707], [2.073, 7.857, -7.594], [-1.954, 7.886, -7.592], [1.885, 3.915, -7.535], [0.044, 7.853, -6.25], [-3.958, 3.91, -6.288], [-3.933, 7.852, -6.226], [0.092, -0.009, -6.244], [-0.091, 3.921, -6.23], [-3.921, 1.96, -4.852], [-3.921, 5.881, -4.852], [-3.921, 9.802, -4.852], [0.0, 1.96, -4.852], [0.0, 5.881, -4.852], [1.96, 5.881, -3.465], [-1.96, 1.96, -3.465], [-1.96, 5.881, -3.465], [-1.96, 9.802, -3.465], [-5.881, 5.881, -3.465], [1.96, 7.841, -2.079], [-1.96, 3.921, -2.079], [-1.96, 7.841, -2.079], [-5.881, 3.921, -2.079], [1.96, 3.921, -2.079], [-3.921, 7.841, -0.693], [0.0, 0.0, -0.693], [0.0, 3.921, -0.693], [0.0, 7.841, -0.693], [-3.921, 3.921, -0.693], [-3.921, 9.802, 0.693], [0.0, 1.96, 0.693], [0.0, 5.881, 0.693], [-3.921, 1.96, 0.693], [-3.921, 5.881, 0.693], [-1.96, 5.881, 2.079], [-1.96, 9.802, 2.079], [-5.881, 5.881, 2.079], [1.96, 5.881, 2.079], [-1.96, 1.96, 2.079], [-1.96, 7.841, 3.465], [-5.881, 3.921, 3.465], [1.96, 3.921, 3.465], [1.96, 7.841, 3.465], [-1.96, 3.921, 3.465], [0.0, 3.921, 4.852], [0.0, 7.841, 4.852], [-3.921, 3.921, 4.852], [-3.921, 7.841, 4.852], [0.0, 0.0, 4.852], [-0.018, 5.884, 6.262], [-3.93, 1.955, 6.242], [-3.908, 5.876, 6.251], [-3.917, 9.795, 6.226], [0.017, 1.969, 6.245], [1.971, 5.89, 7.609], [-1.96, 2.05, 7.612], [-5.861, 5.835, 7.646], [-1.978, 9.703, 7.636], [-1.978, 5.91, 7.696], [1.953, 7.914, 8.92], [-5.836, 7.835, 8.985], [-5.87, 3.802, 8.985], [-1.959, 3.969, 9.105], [-2.006, 7.821, 9.183], [3.889, 7.846, 10.312], [0.089, 3.94, 10.404], [0.075, 7.886, 10.406], [-3.967, 3.867, 10.473], [-4.032, 7.809, 10.635], [0.393, 1.927, 11.667], [-4.725, 9.909, 11.684], [-4.901, 5.746, 11.709], [0.514, 5.919, 11.726], [-0.24, 9.757, 11.874], [-2.503, 1.786, 13.957], [-4.044, 10.384, 14.04], [-4.752, 4.922, 14.102], [-1.736, 7.237, 14.204], [0.98, 6.813, 14.269], [0.708, 4.092, 14.303], [0.251, 1.435, 14.302], [-4.404, 7.639, 14.328], [-1.34, 9.942, 14.313], [-2.008, 4.534, 14.346], [-2.547, 1.774, 16.926], [-1.711, 7.269, 16.95], [-4.865, 4.94, 16.977], [-4.103, 10.396, 16.985], [0.645, 4.127, 16.994], [1.03, 6.887, 16.965], [0.213, 1.362, 16.967], [-2.125, 4.504, 16.97], [-1.35, 10.041, 16.968], [-4.453, 7.663, 16.986], [0.229, 1.384, 19.709], [0.628, 4.124, 19.707], [-2.114, 4.518, 19.697], [-1.721, 7.265, 19.686], [-4.464, 7.655, 19.711], [-4.078, 10.401, 19.69], [1.016, 6.875, 19.704], [-2.511, 1.776, 19.667], [-1.33, 10.009, 19.703], [-4.866, 4.915, 19.684], [0.627, 4.12, 22.422], [1.02, 6.87, 22.435], [-1.721, 7.269, 22.404], [-1.331, 10.014, 22.426], [-4.076, 10.403, 22.414], [0.233, 1.38, 22.448], [-2.507, 1.777, 22.405], [-2.116, 4.518, 22.413], [-4.863, 4.909, 22.413], [-4.467, 7.656, 22.434]]}, "structure_relaxed_in_r2scan": {"lattice_angstrom": [[3.921, 7.841, 0.0], [-7.841, 3.921, 0.0], [0.067, -1.981, 40.709]], "species": ["As", "As", "As", "As", "As", "Sc", "Sc", "Sc", "Sc", "Sc", "Sc", "Sc", "Sc", "Sc", "As", "Sc", "As", "As", "As", "As", "Ge", "Ge", "Ge", "Ge", "Ge", "Si", "Si", "Si", "Si", "Si", "Ge", "Ge", "Ge", "Ge", "Ge", "Si", "Si", "Si", "Si", "Si", "Ge", "Ge", "Ge", "Ge", "Ge", "Si", "Si", "Si", "Si", "Si", "Ge", "Ge", "Ge", "Ge", "Ge", "Si", "Si", "Si", "Si", "Si", "Ge", "Ge", "Ge", "Ge", "Ge", "Si", "Si", "Si", "Si", "Si", "Ge", "Ge", "Ge", "Ge", "Ge", "Si", "Si", "Si", "Si", "Si", "Ge", "Ge", "Ge", "Ge", "Ge", "Si", "Si", "Si", "Si", "Si", "Ge", "Ge", "Ge", "Ge", "Ge", "Si", "Si", "Si", "Si", "Si", "Ge", "Ge", "Ge", "Ge", "Ge", "As", "As", "As", "As", "Sc", "As", "Sc", "Sc", "Sc", "Sc", "Sc", "Sc", "Sc", "Sc", "Sc", "As", "As", "As", "As", "As", "Sc", "As", "Sc", "As", "Sc", "As", "Sc", "As", "Sc", "As", "Sc", "As", "Sc", "As", "Sc", "As", "Sc", "As", "Sc", "As"], "cartesian_positions_angstrom": [[-1.794, 9.27, -15.591], [-0.25, 0.619, -15.576], [-2.568, 3.759, -15.579], [0.585, 6.099, -15.58], [-4.935, 6.907, -15.577], [-2.192, 6.522, -15.593], [-4.534, 9.632, -15.584], [0.935, 8.859, -15.578], [-5.32, 4.172, -15.56], [0.173, 3.346, -15.518], [-2.597, 3.861, -12.945], [-0.14, 0.619, -12.912], [-1.782, 9.314, -12.934], [0.482, 6.15, -12.91], [-2.152, 6.583, -12.911], [-4.869, 6.886, -12.867], [-5.299, 4.154, -12.805], [0.945, 8.961, -12.71], [-4.533, 9.676, -12.663], [0.157, 3.383, -12.589], [0.03, 1.699, -10.455], [-3.942, 6.419, -10.315], [0.128, 8.844, -10.274], [-4.032, 9.016, -10.276], [0.039, 6.3, -10.26], [-1.94, 9.704, -9.21], [-1.908, 1.934, -9.051], [-5.909, 5.944, -9.018], [-1.97, 5.959, -9.004], [1.944, 5.851, -8.911], [-5.863, 3.882, -7.762], [-2.013, 3.93, -7.69], [2.077, 7.847, -7.585], [-1.952, 7.873, -7.588], [1.901, 3.904, -7.538], [0.044, 7.85, -6.246], [-3.944, 3.912, -6.276], [-3.934, 7.849, -6.221], [0.088, -0.009, -6.234], [-0.074, 3.917, -6.23], [-3.921, 1.96, -4.852], [-3.921, 5.881, -4.852], [-3.921, 9.802, -4.852], [0.0, 1.96, -4.852], [0.0, 5.881, -4.852], [1.96, 5.881, -3.465], [-1.96, 1.96, -3.465], [-1.96, 5.881, -3.465], [-1.96, 9.802, -3.465], [-5.881, 5.881, -3.465], [1.96, 7.841, -2.079], [-1.96, 3.921, -2.079], [-1.96, 7.841, -2.079], [-5.881, 3.921, -2.079], [1.96, 3.921, -2.079], [-3.921, 7.841, -0.693], [0.0, 0.0, -0.693], [0.0, 3.921, -0.693], [0.0, 7.841, -0.693], [-3.921, 3.921, -0.693], [-3.921, 9.802, 0.693], [0.0, 1.96, 0.693], [0.0, 5.881, 0.693], [-3.921, 1.96, 0.693], [-3.921, 5.881, 0.693], [-1.96, 5.881, 2.079], [-1.96, 9.802, 2.079], [-5.881, 5.881, 2.079], [1.96, 5.881, 2.079], [-1.96, 1.96, 2.079], [-1.96, 7.841, 3.465], [-5.881, 3.921, 3.465], [1.96, 3.921, 3.465], [1.96, 7.841, 3.465], [-1.96, 3.921, 3.465], [0.0, 3.921, 4.852], [0.0, 7.841, 4.852], [-3.921, 3.921, 4.852], [-3.921, 7.841, 4.852], [0.0, 0.0, 4.852], [-0.018, 5.882, 6.254], [-3.927, 1.953, 6.239], [-3.909, 5.876, 6.25], [-3.919, 9.795, 6.224], [0.012, 1.968, 6.243], [1.969, 5.89, 7.6], [-1.962, 2.032, 7.612], [-5.865, 5.834, 7.637], [-1.975, 9.709, 7.621], [-1.972, 5.902, 7.682], [1.944, 7.896, 8.92], [-5.847, 7.832, 8.975], [-5.876, 3.799, 8.972], [-1.954, 3.964, 9.082], [-2.003, 7.824, 9.159], [3.889, 7.851, 10.297], [0.078, 3.923, 10.392], [0.065, 7.865, 10.405], [-3.95, 3.861, 10.442], [-4.022, 7.817, 10.604], [0.416, 1.914, 11.649], [-4.71, 9.91, 11.668], [-4.882, 5.746, 11.663], [0.534, 5.896, 11.703], [-0.26, 9.764, 11.844], [-2.498, 1.798, 13.978], [-4.046, 10.411, 14.054], [-4.762, 4.932, 14.098], [-1.727, 7.255, 14.189], [1.004, 6.825, 14.254], [0.703, 4.107, 14.298], [0.271, 1.475, 14.302], [-4.408, 7.658, 14.322], [-1.342, 9.937, 14.299], [-2.018, 4.553, 14.325], [-2.536, 1.78, 16.905], [-1.712, 7.274, 16.947], [-4.864, 4.939, 16.966], [-4.094, 10.409, 16.973], [0.642, 4.144, 16.981], [1.025, 6.887, 16.964], [0.217, 1.367, 16.976], [-2.123, 4.52, 16.956], [-1.343, 10.043, 16.965], [-4.454, 7.668, 16.978], [0.228, 1.394, 19.709], [0.628, 4.127, 19.696], [-2.114, 4.527, 19.694], [-1.726, 7.275, 19.673], [-4.465, 7.662, 19.7], [-4.085, 10.405, 19.678], [1.01, 6.878, 19.694], [-2.516, 1.783, 19.655], [-1.333, 10.016, 19.701], [-4.862, 4.923, 19.671], [0.623, 4.126, 22.406], [1.014, 6.878, 22.427], [-1.728, 7.276, 22.401], [-1.336, 10.017, 22.418], [-4.081, 10.408, 22.395], [0.23, 1.382, 22.444], [-2.509, 1.784, 22.387], [-2.114, 4.526, 22.4], [-4.865, 4.916, 22.405], [-4.466, 7.659, 22.428]]}}, {"contact_face": "(110)", "contact_strains_percent": [1.3, -4.5], "area_angstrom2": 61.5, "formula": "As21Ge36Sc24Si32", "electron_barrier_eV": 0.57, "hole_barrier_eV": 0.47, "interface_energy_J_per_m2": 1.14, "rough_electron_barriers_at_the_semiconductors_upper_and_lower_faces_from_the_field_in_its_middle_eV": [0.73, 0.41], "k_mesh": [6, 2, 1], "largest_force_eV_per_angstrom": 0.107, "relaxation_settled": true, "thickest_mixed_layer_angstrom": 0.0, "contact_atoms": 45, "contact_atoms_over_3.6_angstrom_from_the_semiconductors": 32, "structure_from_the_learned_potential": {"lattice_angstrom": [[3.921, 3.921, 0.0], [-7.841, 7.841, 0.0], [2.657, 1.342, 38.782]], "species": ["Sc", "As", "Sc", "Sc", "As", "As", "Sc", "As", "Sc", "Sc", "As", "As", "Sc", "Ge", "Ge", "Ge", "Ge", "Si", "Si", "Si", "Si", "Ge", "Ge", "Ge", "Ge", "Si", "Si", "Si", "Si", "Ge", "Ge", "Ge", "Ge", "Si", "Si", "Si", "Si", "Ge", "Ge", "Ge", "Ge", "Si", "Si", "Si", "Si", "Ge", "Ge", "Ge", "Ge", "Si", "Si", "Si", "Si", "Ge", "Ge", "Ge", "Ge", "Si", "Si", "Si", "Si", "Ge", "Ge", "Ge", "Ge", "Si", "Si", "Si", "Si", "Ge", "Ge", "Ge", "Ge", "Si", "Si", "Si", "Si", "Ge", "Ge", "Ge", "Ge", "Sc", "Sc", "As", "Sc", "Sc", "As", "As", "Sc", "As", "Sc", "Sc", "As", "Sc", "As", "Sc", "Sc", "Sc", "As", "As", "As", "Sc", "Sc", "Sc", "As", "As", "As", "Sc", "Sc", "Sc", "As", "As", "As"], "cartesian_positions_angstrom": [[0.785, 5.683, -14.661], [-1.266, 3.794, -14.646], [-4.52, 10.928, -14.595], [-1.9, 8.248, -14.578], [-6.44, 8.928, -14.576], [-3.865, 6.302, -14.544], [0.094, 2.557, -12.818], [2.051, 4.4, -12.744], [-5.154, 7.587, -12.648], [-2.538, 5.024, -12.628], [-0.446, 6.903, -12.57], [-3.313, 9.642, -12.471], [-1.945, 8.072, -10.79], [-0.125, 5.23, -10.68], [-3.97, 6.178, -10.471], [0.08, 1.304, -10.436], [-3.888, 10.517, -10.187], [1.91, 5.727, -9.249], [-1.994, 5.849, -9.095], [1.933, 1.962, -9.012], [-5.798, 6.056, -8.883], [-1.994, 3.814, -7.77], [1.88, 3.933, -7.644], [-1.929, 7.843, -7.638], [-5.811, 7.959, -7.494], [3.883, 3.934, -6.251], [-0.064, 3.91, -6.271], [-3.886, 3.911, -6.272], [-3.853, 7.85, -6.197], [0.0, 1.96, -4.852], [0.0, 5.881, -4.852], [-3.921, 5.881, -4.852], [-3.921, 9.802, -4.852], [-1.96, 9.802, -3.465], [1.96, 1.96, -3.465], [-1.96, 1.96, -3.465], [-1.96, 5.881, -3.465], [-5.881, 7.841, -2.079], [1.96, 3.921, -2.079], [-1.96, 3.921, -2.079], [-1.96, 7.841, -2.079], [-3.921, 3.921, -0.693], [-3.921, 7.841, -0.693], [3.921, 3.921, -0.693], [0.0, 3.921, -0.693], [-3.921, 5.881, 0.693], [-3.921, 9.802, 0.693], [0.0, 1.96, 0.693], [0.0, 5.881, 0.693], [-1.96, 1.96, 2.079], [-1.96, 5.881, 2.079], [-5.881, 5.881, 2.079], [1.96, 1.96, 2.079], [-1.96, 3.921, 3.465], [-1.96, 7.841, 3.465], [-5.881, 7.841, 3.465], [1.96, 3.921, 3.465], [3.921, 3.921, 4.852], [0.0, 3.921, 4.852], [0.0, 7.841, 4.852], [-3.921, 7.841, 4.852], [-0.002, 1.952, 6.279], [0.06, 5.886, 6.243], [-3.925, 5.877, 6.254], [-3.968, 9.804, 6.2], [-2.044, 9.8, 7.576], [-1.9, 5.882, 7.595], [-5.867, 9.743, 7.66], [-1.941, 1.978, 7.731], [-2.042, 7.854, 8.943], [1.952, 3.847, 9.045], [-5.874, 7.766, 9.057], [-1.922, 4.012, 9.107], [-4.018, 4.598, 10.192], [-3.888, 7.163, 10.39], [-3.941, 11.659, 10.464], [0.084, 3.962, 10.548], [-0.487, 1.946, 11.737], [-3.739, 10.007, 12.127], [-0.761, 7.395, 12.217], [0.967, 5.405, 12.258], [-5.716, 8.116, 12.335], [-2.978, 5.68, 12.575], [0.665, 1.836, 14.02], [2.66, 3.758, 14.216], [-2.433, 8.997, 14.276], [-4.399, 7.023, 14.341], [-1.746, 4.408, 14.419], [0.147, 6.447, 14.589], [-3.85, 10.284, 16.192], [-5.8, 8.303, 16.238], [-0.523, 3.084, 16.273], [1.475, 5.015, 16.318], [-3.12, 5.726, 16.346], [-1.219, 7.741, 16.37], [-2.535, 9.016, 18.266], [2.75, 3.728, 18.26], [0.125, 6.371, 18.294], [-1.825, 4.4, 18.286], [-4.483, 7.045, 18.25], [0.786, 1.773, 18.228], [-5.756, 8.318, 20.232], [-0.53, 3.099, 20.225], [-3.16, 5.726, 20.229], [-1.208, 7.694, 20.231], [-3.802, 10.286, 20.255], [1.434, 5.056, 20.234], [2.736, 3.758, 22.192], [0.1, 6.386, 22.164], [-2.497, 8.977, 22.221], [-4.443, 6.998, 22.252], [0.788, 1.788, 22.162], [-1.864, 4.43, 22.212]]}, "structure_relaxed_in_r2scan": {"lattice_angstrom": [[3.921, 3.921, 0.0], [-7.841, 7.841, 0.0], [2.703, 1.365, 38.767]], "species": ["Sc", "As", "Sc", "Sc", "As", "As", "Sc", "As", "Sc", "Sc", "As", "As", "Sc", "Ge", "Ge", "Ge", "Ge", "Si", "Si", "Si", "Si", "Ge", "Ge", "Ge", "Ge", "Si", "Si", "Si", "Si", "Ge", "Ge", "Ge", "Ge", "Si", "Si", "Si", "Si", "Ge", "Ge", "Ge", "Ge", "Si", "Si", "Si", "Si", "Ge", "Ge", "Ge", "Ge", "Si", "Si", "Si", "Si", "Ge", "Ge", "Ge", "Ge", "Si", "Si", "Si", "Si", "Ge", "Ge", "Ge", "Ge", "Si", "Si", "Si", "Si", "Ge", "Ge", "Ge", "Ge", "Si", "Si", "Si", "Si", "Ge", "Ge", "Ge", "Ge", "Sc", "Sc", "As", "Sc", "Sc", "As", "As", "Sc", "As", "Sc", "Sc", "As", "Sc", "As", "Sc", "Sc", "Sc", "As", "As", "As", "Sc", "Sc", "Sc", "As", "As", "As", "Sc", "Sc", "Sc", "As", "As", "As"], "cartesian_positions_angstrom": [[0.736, 5.663, -14.665], [-1.307, 3.758, -14.642], [-4.579, 10.92, -14.598], [-1.94, 8.241, -14.58], [-6.48, 8.906, -14.582], [-3.913, 6.3, -14.507], [0.064, 2.504, -12.834], [1.999, 4.402, -12.688], [-5.222, 7.601, -12.604], [-2.572, 4.977, -12.619], [-0.538, 6.886, -12.577], [-3.344, 9.62, -12.462], [-1.94, 8.094, -10.755], [-0.071, 5.193, -10.734], [-3.961, 6.17, -10.454], [0.131, 1.284, -10.41], [-3.868, 10.505, -10.159], [1.94, 5.746, -9.236], [-1.947, 5.844, -9.11], [1.948, 1.953, -8.977], [-5.787, 6.061, -8.847], [-1.974, 3.824, -7.763], [1.895, 3.942, -7.634], [-1.93, 7.837, -7.643], [-5.802, 7.963, -7.463], [3.887, 3.938, -6.241], [-0.052, 3.91, -6.261], [-3.884, 3.91, -6.274], [-3.84, 7.847, -6.186], [0.0, 1.96, -4.852], [0.0, 5.881, -4.852], [-3.921, 5.881, -4.852], [-3.921, 9.802, -4.852], [-1.96, 9.802, -3.465], [1.96, 1.96, -3.465], [-1.96, 1.96, -3.465], [-1.96, 5.881, -3.465], [-5.881, 7.841, -2.079], [1.96, 3.921, -2.079], [-1.96, 3.921, -2.079], [-1.96, 7.841, -2.079], [-3.921, 3.921, -0.693], [-3.921, 7.841, -0.693], [3.921, 3.921, -0.693], [0.0, 3.921, -0.693], [-3.921, 5.881, 0.693], [-3.921, 9.802, 0.693], [0.0, 1.96, 0.693], [0.0, 5.881, 0.693], [-1.96, 1.96, 2.079], [-1.96, 5.881, 2.079], [-5.881, 5.881, 2.079], [1.96, 1.96, 2.079], [-1.96, 3.921, 3.465], [-1.96, 7.841, 3.465], [-5.881, 7.841, 3.465], [1.96, 3.921, 3.465], [3.921, 3.921, 4.852], [0.0, 3.921, 4.852], [0.0, 7.841, 4.852], [-3.921, 7.841, 4.852], [0.005, 1.952, 6.272], [0.058, 5.885, 6.242], [-3.932, 5.873, 6.262], [-3.965, 9.805, 6.186], [-2.062, 9.787, 7.573], [-1.905, 5.878, 7.59], [-5.854, 9.737, 7.644], [-1.927, 1.972, 7.714], [-2.081, 7.837, 8.946], [1.976, 3.848, 9.02], [-5.873, 7.758, 9.042], [-1.911, 3.997, 9.093], [-4.022, 4.592, 10.132], [-3.911, 7.083, 10.368], [-3.935, 11.681, 10.458], [0.112, 3.977, 10.523], [-0.49, 1.977, 11.709], [-3.723, 10.07, 12.173], [-0.807, 7.372, 12.18], [0.997, 5.411, 12.227], [-5.674, 8.159, 12.287], [-3.039, 5.664, 12.567], [0.663, 1.846, 14.041], [2.675, 3.759, 14.168], [-2.417, 9.01, 14.284], [-4.396, 7.05, 14.333], [-1.75, 4.422, 14.417], [0.154, 6.443, 14.565], [-3.834, 10.298, 16.195], [-5.798, 8.334, 16.213], [-0.527, 3.1, 16.298], [1.473, 5.023, 16.304], [-3.115, 5.745, 16.33], [-1.203, 7.743, 16.359], [-2.529, 9.022, 18.263], [2.744, 3.736, 18.245], [0.132, 6.375, 18.278], [-1.83, 4.416, 18.286], [-4.484, 7.054, 18.24], [0.785, 1.779, 18.242], [-5.757, 8.322, 20.232], [-0.532, 3.106, 20.222], [-3.165, 5.733, 20.216], [-1.205, 7.694, 20.225], [-3.803, 10.29, 20.252], [1.43, 5.065, 20.233], [2.738, 3.767, 22.177], [0.096, 6.393, 22.174], [-2.49, 8.971, 22.209], [-4.453, 7.01, 22.251], [0.788, 1.798, 22.167], [-1.868, 4.433, 22.209]]}}], "notes_on_the_results": {"notes": ["in 1 of its 3 cells the two crystals have mixed, so the interface isn't abrupt: the barrier there is that of the mixed layer found, and not of the contact's own crystal and face, and the interface energy includes the heat of that reaction, as far as this thin cell and short search let it go", "the search could add or remove atoms at the chemical potentials given, as if from a reservoir, and the interface energy includes what that gained; had the two crystals been their only source, with pure elements left over, the same cells would give 1.66 J/m², or less if those elements reacted in turn"]}, "run_times": ["structure search with the learned potential PET-MAD, 3 runs (113 to 145 atoms): 315 to 496 s each on 16 vCPUs (AMD EPYC, Intel Xeon).", "r²SCAN relaxation in our DFT code, 3 runs (113 to 145 atoms): 65 to 237 s each on 16 vCPUs (AMD EPYC, Intel Xeon).", "r²SCAN single point in our DFT code (114 atoms): 810 s on 16 vCPUs (Intel Xeon).", "r²SCAN single point in our DFT code, 2 runs (113 to 145 atoms): 120 to 231 s each on 16 vCPUs (AMD EPYC, Intel Xeon)."]}